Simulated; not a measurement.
{"formula": "NiPd3Pt12", "space_group": "P4/mmm", "property": "magnetic ground state among collinear orders", "method": {"name": "r²SCAN", "program": "dft", "known_error": "On metals of V to Ni other than oxides and halides in our tests, it told rightly whether a magnet has a net moment or is an antiferromagnet in 82 of 96, made strong magnets' net moments 14% too large on average, and gave moments to 13 of 22 that have no magnetic order. Its competing phases and elements may have used any of our builds. Put on one zero, their energies agreed within 0.13 meV per atom in nine of ten, but about one magnetic run in fifty ended in another state."}, "notes": ["The moments are spins alone, and a site's is that within a sphere whose radius is about 0.4 of its atom's shortest bond.", "A label such as Pd1 counts that element's sites, in the structure's order.", "The values with spin–orbit coupling rest on a further run, with no atom moved and the spins started along c. All the others leave it out.", "Moments that are too large can reverse the polarisation's sign, as they do in iron.", "In our tests r²SCAN made most magnetic metals' net moments too large, a few by over half. A weak moment can be several times too large, and even a large one may not be real."], "caution": "Some of these results are doubtful; see the notes after them.", "values": {"magnetic_order": "ferromagnetic", "kind_of_order_is_decided_in_this_method": true, "net_moment_μB_per_formula_unit": 4.32, "magnetisation_T": 0.21, "site_moments_μB": {"Ni": 1.11, "Pd1": 0.32, "Pd2": 0.24, "Pt1": 0.17, "Pt2": 0.23, "Pt3": 0.2, "Pt4": 0.23, "Pt5": 0.22}, "spin_polarisation_at_fermi_level_percent": -30, "with_spin_orbit": {"sizes_of_spin_moments_μB": {"Ni": 1.05, "Pd": 0.09, "Pt": {"from": 0.04, "to": 0.16}}, "net_spin_moment_μB_per_formula_unit": 2.46}, "without_it_on_the_same_k_points": {"sizes_of_spin_moments_μB": {"Ni": 1.09, "Pd": 0.22, "Pt": 0.17}, "net_spin_moment_μB_per_formula_unit": 3.66}, "list_of_orders": [{"order": "parallel spins", "energy_meV_per_magnetic_atom": 0}, {"order": "spins opposed in none of the Ni–Ni pairs at 3.91 Å and all at 15.65 Å", "energy_meV_per_magnetic_atom": 8.0}, {"order": "spins opposed in all of the Ni–Ni pairs at 3.91 Å and none at 15.65 Å", "energy_meV_per_magnetic_atom": 66}, {"order": "spins opposed in all of the Ni–Ni pairs at 3.91 Å and all at 15.65 Å", "energy_meV_per_magnetic_atom": 69}]}, "structure": {"cell": {"a": 3.91, "c": 15.65}, "sites": [["Ni", "1a", 0, 0, 0], ["Pd", "1b", 0, 0, 0.5], ["Pd", "2g", 0, 0, 0.2467], ["Pt", "1c", 0.5, 0.5, 0], ["Pt", "1d", 0.5, 0.5, 0.5], ["Pt", "2h", 0.5, 0.5, 0.2468], ["Pt", "4i", 0, 0.5, 0.1192], ["Pt", "4i", 0, 0.5, 0.3738]], "relaxed_in": "r²SCAN", "starting_structure": "a calculated one from the Alexandria database"}, "ground_state": {"method": "r²SCAN", "program": "dft", "energy_above_hull_meV_per_atom": 1}, "notes_on_the_results": {"notes": ["By their coarse meshes of k-points, the list's energies can be several meV off.", "The polarisation is averaged over about 0.1 eV, and is negative since it favours the minority spin.", "This is the lowest state found from eight collinear starts. The list's distances and energies, per Ni, are from rougher runs with fewer k-points, on the structure relaxed from parallel spins. With the full k-points, and relaxed only where that promised a gain, the best other state lies 21 meV per Ni higher. Most of the moment lies outside the spheres of the atoms that count as magnetic, so these energies aren't couplings between those atoms' spins. The list leaves out further states, from +82 up."]}}